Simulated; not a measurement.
{"formula": "Rb2Re3S6", "space_group": "C2/c", "property": "electric field gradients and quadrupole couplings", "method": {"name": "r²SCAN", "program": "dft", "known_error": "In our tests on 74 crystals, 83 quadrupole couplings of various elements lay typically 10% from the measured ones, and within 25% four times in five, though small ones can be far off."}, "notes": ["The gradients are for atoms at rest. Vzz is the tensor's principal value of largest size. A coupling is the size of eQVzz/h, for the isotope's tabulated quadrupole moment Q (Stone, IAEA, INDC(NDS)-0833, 2021). A site's number counts its element's sites in the structure's order. The gradients are calculated with harder PAW data than usual, which can change the gradients at elements other than Re by about a tenth.", "Spin–orbit coupling is left out, which can move the gradients at and beside Re. In our tests it moved some heavy elements' by next to nothing, and Bi's in Bi₂Se₃ by over half.", "The remaining notes are on the crystal's structure and ground state.", "The gap in r²SCAN is typically 20 to 30% too narrow, by our tests."], "caution": "Some of these results are doubtful; see the notes after them.", "values": {"sites": {"Rb1": {"Vzz_1e21_V_per_m2": 7.73, "asymmetry": 0.88, "isotope": "87Rb", "quadrupole_coupling_size_MHz": 24.9, "highest_NQR_line_MHz": 14.0}, "Rb2": {"Vzz_1e21_V_per_m2": 4.54, "asymmetry": 0.28, "isotope": "87Rb", "quadrupole_coupling_size_MHz": 14.6, "highest_NQR_line_MHz": 7.42}, "Rb3": {"Vzz_1e21_V_per_m2": -4.35, "asymmetry": 0.39, "isotope": "87Rb", "quadrupole_coupling_size_MHz": 14.0, "highest_NQR_line_MHz": 7.19}, "Re1": {"Vzz_1e21_V_per_m2": 7.11, "asymmetry": 0.34, "Vzz_axis": "towards a neighbouring S", "isotope": "187Re", "quadrupole_coupling_size_MHz": 334, "highest_NQR_line_MHz": 97.9}, "Re2": {"Vzz_1e21_V_per_m2": -10.8, "asymmetry": 0.34, "Vzz_axis": "towards a neighbouring S", "isotope": "187Re", "quadrupole_coupling_size_MHz": 507, "highest_NQR_line_MHz": 149}, "Re3": {"Vzz_1e21_V_per_m2": -9.2, "asymmetry": 0.66, "Vzz_axis": "towards a neighbouring S", "isotope": "187Re", "quadrupole_coupling_size_MHz": 432, "highest_NQR_line_MHz": 121}, "S1": {"Vzz_1e21_V_per_m2": 24.7, "asymmetry": 0.58, "isotope": "33S", "quadrupole_coupling_size_MHz": 41.5, "highest_NQR_line_MHz": 21.9}, "S2": {"Vzz_1e21_V_per_m2": 2.0, "asymmetry": 0.24, "isotope": "33S", "quadrupole_coupling_size_MHz": 3.36, "highest_NQR_line_MHz": 1.7}, "S3": {"Vzz_1e21_V_per_m2": 11.1, "asymmetry": 0.87, "isotope": "33S", "quadrupole_coupling_size_MHz": 18.7, "highest_NQR_line_MHz": 10.5}, "S4": {"Vzz_1e21_V_per_m2": -1.68, "asymmetry": 0.29, "isotope": "33S", "quadrupole_coupling_size_MHz": 2.82, "highest_NQR_line_MHz": 1.43}, "S5": {"Vzz_1e21_V_per_m2": -1.08, "asymmetry": 0.72, "isotope": "33S", "quadrupole_coupling_size_MHz": 1.81, "highest_NQR_line_MHz": 0.981}, "S6": {"Vzz_1e21_V_per_m2": 1.25, "asymmetry": 0.25, "isotope": "33S", "quadrupole_coupling_size_MHz": 2.1, "highest_NQR_line_MHz": 1.06}}}, "structure": {"cell": {"a": 17.035, "b": 9.877, "c": 12.045, "beta": 91.45}, "sites": [["Rb", "4e", 0, 0.1264, 0.25], ["Rb", "4e", 0, 0.7183, 0.25], ["Rb", "8f", 0.1132, 0.2441, 0.0181], ["Re", "8f", 0.1578, 0.3453, 0.4786], ["Re", "8f", 0.2099, 0.1108, 0.4122], ["Re", "8f", 0.2096, 0.1693, 0.6253], ["S", "8f", 0.0318, 0.4664, 0.4296], ["S", "8f", 0.0892, 0.1339, 0.5159], ["S", "8f", 0.1516, 0.0711, 0.7943], ["S", "8f", 0.1663, 0.2868, 0.2854], ["S", "8f", 0.1657, 0.3946, 0.6734], ["S", "8f", 0.2394, 0.4608, 0.9436]], "relaxed_in": "r²SCAN", "starting_structure": "a calculated one from the Materials Project"}, "ground_state": {"method": "r²SCAN", "program": "dft", "energy_above_hull_meV_per_atom": 0, "magnetic_order": "none"}, "notes_on_the_results": {"notes": ["By Löwdin's projections, Re1's d orbitals hold 5.83 electrons, and dxy + dx²−y² − (dxz + dyz)/2 − dz² is +0.04, with z along the axis of Vzz; Re2's d orbitals hold 5.81 electrons, and dxy + dx²−y² − (dxz + dyz)/2 − dz² is −0.03, with z along the axis of Vzz; Re3's d orbitals hold 5.79 electrons, and dxy + dx²−y² − (dxz + dyz)/2 − dz² is −0.03, with z along the axis of Vzz. These counts move charge from anions to cations, so they compare only between sites with like neighbours, and to about 0.03 electron. A positive imbalance makes Vzz more positive, but uneven p orbitals, which aren't counted, often outweigh it.", "Where the asymmetry is near 1, Vzz's sign and axis say little."]}, "run_times": {"this_property": ["r²SCAN single point with electric field gradients (44 atoms, 36 k-points, 800 eV cutoff): 88 s on 16 vCPUs (AMD EPYC).", "r²SCAN single point (44 atoms, 36 k-points): 35 s on 16 vCPUs (AMD EPYC).", "Together these used 33 vCPU-minutes."]}}